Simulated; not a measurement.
{"formula": "ZrP2Se6", "space_group": "R3", "property": "Seebeck coefficient against doping and temperature", "of": {"carriers": "electrons"}, "method": {"name": "Boltzmann equation at a constant relaxation time, on r²SCAN's bands with spin–orbit coupling and without rVV10", "program": "The DFT code and BoltzTraP2 26.3.1", "known_error": "In our only tests with gaps over 1 eV in r²SCAN, on three oxides and TiCoSb, whose gaps reach 2.2 eV, it fell short of all 14 measured coefficients, typically by a third."}, "notes": ["BoltzTraP2 interpolated the bands from 159 k-points that symmetry leaves distinct, and misses further points near the edges by about 1 meV.", "Each mass is that of one parabolic band with as many electrons and the same conductivity or Seebeck coefficient.", "The values without an axis are for grains of all orientations side by side.", "While one sign of carrier conducts, the coefficient depends on how the relaxation time changes with energy, and not on its length. The second set of values has scattering in proportion to the density of states, which in doped crystals missed measurements by more, nearly always falling short, and sometimes had the wrong sign.", "The highest power factor is sought among the dopings of 10¹⁷ to 10²¹ per cm³ that give the coefficient the carriers' own sign, and leave the Fermi level within 0.5 eV of the gap.", "Doping only moves the Fermi level in the static crystal's bands, which is crude at 10²¹ per cm³. Phonon drag and polarons are left out, and whether the crystal can be so doped or so heated isn't calculated.", "The remaining notes are on the crystal's structure and ground state.", "The gap in r²SCAN+rVV10 is typically 20 to 30% too narrow, by our tests."], "caution": "Some of these results are doubtful; see the notes after them.", "values": {"net_doping_per_cm3": [1e+18, 1e+19, 1e+20, 1e+21], "seebeck_coefficient_microvolt_per_K": {"300 K": [-659, -462, -269, -101], "600 K": [-735, -537, -339, -145], "900 K": [-764, -566, -368, -168]}, "seebeck_coefficient_with_scattering_by_density_of_states_microvolt_per_K": {"300 K": [-574, -377, -190, -67], "600 K": [-694, -496, -301, -132], "900 K": [-747, -550, -353, -166]}, "seebeck_coefficient_by_axis_microvolt_per_K": {"a": {"300 K": [-660, -463, -270, -103], "600 K": [-739, -540, -343, -149], "900 K": [-769, -571, -373, -174]}, "c": {"300 K": [-655, -458, -265, -94], "600 K": [-721, -523, -325, -125], "900 K": [-743, -545, -346, -142]}}, "conductivity_over_relaxation_time_1e18_per_ohm_m_s": {"300 K": [0.016, 0.16, 1.5, 12], "600 K": [0.011, 0.11, 1.1, 9.2], "900 K": [0.0087, 0.087, 0.86, 7.6]}, "conductivity_over_relaxation_time_by_axis_1e18_per_ohm_m_s": {"a": {"300 K": [0.018, 0.18, 1.8, 14], "600 K": [0.013, 0.13, 1.3, 11], "900 K": [0.011, 0.11, 1.0, 9.4]}, "c": {"300 K": [0.01, 0.1, 0.99, 7.4], "600 K": [0.0068, 0.067, 0.66, 5.4], "900 K": [0.0049, 0.049, 0.48, 4.1]}}, "undoped_seebeck_coefficient_microvolt_per_K": {"900 K": 44}, "undoped_seebeck_coefficient_with_scattering_by_density_of_states_microvolt_per_K": {"900 K": 45}, "undoped_seebeck_coefficient_by_axis_microvolt_per_K": {"a": {"900 K": 86}, "c": {"900 K": -193}}, "undoped_conductivity_over_relaxation_time_1e18_per_ohm_m_s": {"900 K": 0.0003}, "undoped_conductivity_over_relaxation_time_by_axis_1e18_per_ohm_m_s": {"a": {"900 K": 0.00038}, "c": {"900 K": 0.00014}}, "undoped_carriers_of_each_sign_per_cm3": {"900 K": 1.7e+16}, "fermi_level_above_the_conduction_band_bottom_eV": {"300 K": [-0.13, -0.07, -0.01, 0.07], "600 K": [-0.33, -0.21, -0.09, 0.05], "900 K": [-0.55, -0.37, -0.19, 0.01]}, "conductivity_mass_in_electron_masses": {"300 K": [1.8, 1.8, 1.9, 2.4], "600 K": [2.6, 2.6, 2.6, 3.0], "900 K": [3.3, 3.3, 3.3, 3.7]}, "seebeck_mass_in_electron_masses": {"300 K": [3.6, 3.6, 3.7, 3.6], "600 K": [3.2, 3.2, 3.2, 2.9], "900 K": [2.7, 2.7, 2.7, 2.4]}, "highest_power_factor_over_relaxation_time_1e10_W_per_m_K2_s": {"300 K": 15, "600 K": 21, "900 K": 22}, "doping_at_that_power_factor_per_cm3": {"300 K": 4e+20, "600 K": 6e+20, "900 K": 8e+20}, "seebeck_coefficient_at_that_power_factor_microvolt_per_K": {"300 K": -162, "600 K": -186, "900 K": -192}, "gap_of_these_bands_eV": 1.72}, "structure": {"cell": {"a": 6.484, "c": 20.136}, "sites": [["Zr", "3a", 0, 0, 0], ["P", "3a", 0, 0, 0.2771], ["P", "3a", 0, 0, 0.387], ["Se", "9b", 0.0028, 0.3598, 0.752], ["Se", "9b", 0.0066, 0.6397, 0.5794]], "relaxed_in": "r²SCAN+rVV10", "starting_structure": "a calculated one from the Alexandria database"}, "ground_state": {"method": "r²SCAN+rVV10", "program": "dft", "energy_above_hull_meV_per_atom": 0, "magnetic_order": "none"}, "notes_on_the_results": {"notes": ["The bands have a gap of 1.72 eV, against a gap of 1.77 eV without spin–orbit coupling.", "Within 0.3 eV of their bottom, the conduction bands have minima at a point near k = (0.26, 0.25, 0.01) (6 valleys, in one spin–orbit branch) and at a point near k = (0.28, 0.24, 0.04) (6 valleys, in one spin–orbit branch, 0.04 eV higher). Here k is in the reciprocal axes of the conventional cell. Valleys with a barrier of under 15 meV between them count as one. Where the coupling parts the spins, a valley that is named for a point may lie beside it.", "The undoped values hang on the gap, and the coefficient above all on the assumption that electrons and holes have the same relaxation time. At 900 K they hold only for a perfect crystal, since a real one's defects can outnumber so few carriers. At 900 K the coefficient can be tens of μV/K off, since the sums count no state over 18 kT from the Fermi level. At 300 and 600 K the gap is too wide for the sums to give them."]}, "run_times": {"this_property": ["r²SCAN single point, 2 runs (9 atoms): 6 s (50 k-points) and 17 s (196 k-points) on 4 vCPUs (AMD EPYC).", "r²SCAN single point with band energies, 3 runs (9 atoms, 50 k-points): from 10 s (bands at 30 k-points) to 17 s (bands at 65 k-points) on 4 vCPUs (AMD EPYC), summing to 41 s.", "r²SCAN+SOC single point with band energies, 2 runs (9 atoms, 50 k-points): 15 s (bands at 35 k-points) and 73 s (bands at 160 k-points) on 16 vCPUs (AMD EPYC).", "BoltzTraP2, band interpolation and Boltzmann transport (9 atoms, 20 bands, 159 irreducible k-points): 5 s on 4 vCPUs (AMD EPYC).", "BoltzTraP2, band interpolation and search for valleys (9 atoms, 20 bands, 159 irreducible k-points): 3 s on 4 vCPUs (Intel Xeon).", "Together these used 28 vCPU-minutes."]}}